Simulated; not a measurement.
{"fragment": "CH3C(C)CH2", "formula": "C4H5", "face": "β-Mo₂N(001)", "about": "Part of a network of reactions for the thermal atomic layer deposition of Mo2N on itself. The slab was cut from the crystal at rev-vdW-DF2's lattice (a = 4.244, c = 7.987 Å), and is 10.3 Å thick, with its lowest 67% of atoms held and Mo and N outermost. In rev-vdW-DF2 it had the lowest surface energy of 12 endings with the film's own formula, of 8 low-index faces that aren't polar, each in its smallest cell. In rev-vdW-DF2's tests of this slab with Cl, CO and an adatom, a finer k-mesh than the energies' moved an energy of adsorption by up to 0.03 eV (1.3%), a wider cell (where the site was the same) by 0.01 eV (0.4%), and more held layers by 0.01 eV (0.6%), where the percentages are of those energies' mean size. In rev-vdW-DF2 3.5% of the bulk crystal's phonon modes are imaginary, down to 125i cm⁻¹, so it may distort, though this slab didn't. By that functional's static energies this ending would take up more N wherever the film is stable, so a lone fragment here binds to a face that would probably be partly covered. Vibrations are taken on a rigid slab, so by the reduced mass the stretch of a bond to one of its N, other than H's, can be a quarter or more too low. The film is taken to be this form of the crystal, though it may grow in another, or be amorphous.", "method": "Plane-wave PAW DFT. rev-vdW-DF2 made the structures and vibrations, from starts that learned potentials proposed, and r²SCAN+rVV10, optB88-vdW and RPBE are single points on those structures. optB88-vdW is close kin to rev-vdW-DF2, so their agreement shows little, and RPBE has no dispersion, so it binds large fragments too weakly. A star marks what is adsorbed. Each fragment is alone in its cell on a clean face, where a film that grows is crowded and rough. Energies are electronic, with no zero-point energy unless they say so. The slab is Mo72N36, with its lowest 72 atoms held, in a cell of 1.08 nm² by 27.5 Å, with a dipole correction. Its k-mesh is 2×2 shifted for structures and 3×3 shifted for energies, which are extrapolated from a Gaussian smearing of 0.2 eV. Each energy had a search for lower electronic states. rev-vdW-DF2's also tested for a magnet, and the other methods have spin only where it found one. Free molecules and solids were relaxed in rev-vdW-DF2 too, in cells and meshes of their own, and each method has one cutoff for them and the slab. Atoms count as bonded within 1.22 times the sum of their covalent radii plus 0.1 Å, and hollows of different stacking aren't told apart. Wavenumbers are with the slab held still, so by the reduced mass the stretch of a bond to one of its atoms is too low, by up to about half where that atom is much the lighter.", "search": "The learned potential PET-MAD relaxed 112 starts, which were made by docking it at random sites. It then tried 64 changes to the lowest. Another learned potential relaxed 144 more starts. DFT relaxed 3 of the proposed structures.", "known_errors": ["Against 9 binding energies of H, O and small molecules on Ru, Rh and Ir, derived from measurements, the mean absolute error was 0.33 eV (29% of the mean size) in rev-vdW-DF2, 0.49 (43%) in r²SCAN+rVV10, 0.33 (29%) in optB88-vdW and 0.29 (25%) in RPBE. In rev-vdW-DF2, all of them were too strong. RPBE's error is mostly that of NH₃ and two alkanes, which it binds too weakly or not at all. In rev-vdW-DF2, 7 differences between them of over 0.2 eV (0.61 on average) were 25% off, and 100% had the right sign. So rev-vdW-DF2 missed our pass mark (0.2 eV and 25%, with differences under 50% off and 85% right in sign). Trends between faces are barely tested. No measured case had a halogen, a precursor or a large ligand, or was on Mo or a compound.", "A random 75 early fragments were searched again, about three times as hard and from another seed. In rev-vdW-DF2 that found a state over 0.1 eV lower (3% of a mean formation energy) in 6 of them, by at most 0.8 eV. The larger ones among them had had about 50 to 65 starts on PET-MAD, where later ones have 112."], "first_starts_that_became_something_else_on_PET-MAD": {"cyclo[C(CH3)CCH2]*": 2}, "formation_energy_eV": {"reaction": "4 CH4(g) → CH3C(C)CH2* + 5.5 H2(g)", "rev-vdW-DF2": 2.64, "r²SCAN+rVV10": 3.05, "optB88-vdW": 2.69, "RPBE": 4.21, "range": "1.57 eV, 50% of their mean size (0.41 eV without RPBE)", "signs": "agree"}, "in_rev-vdW-DF2": {"bonded": "C to 4 Mo; C to 1 Mo (×2)", "bonds_to_the_slab_Å": {"C1–Mo(s)": [2.17, 2.2, 2.31, 2.37], "C2–Mo(s)": [2.41], "C3–Mo(s)": [2.32]}, "own_bonds_Å": {"C1–C2": 1.43, "C2–C3": 1.42, "C3–H4": 1.09, "C3–H5": 1.09, "C2–C6": 1.52, "C6–H7": 1.11, "C6–H8": 1.1, "C6–H9": 1.1}, "bader_charge_e": -1.07, "bader_charges_e": {"C1": -0.85, "C2": -0.08, "C3": -0.21, "H4": 0.01, "H5": 0.04, "C6": -0.02, "H7": -0.04, "H8": 0.03, "H9": 0.04}, "work_function_eV": {"clean": 4.15, "with_it": 3.79}, "d_band_centre_of_the_bonded_atoms_when_clean_eV": -0.3, "largest_move_of_a_slab_atom_Å": 0.18, "wavenumbers_cm-1": "110 141 156 206 253 293 335 456 523 570 692 830 835 948 991 1015 1244 1312 1356 1375 1426 1464 2794 2937 3010 3026 3106", "structure_Å": "C1 0.00 0.00 0.79; C2 0.96 0.21 1.83; C3 1.42 1.52 2.13; H4 2.30 1.62 2.78; H5 0.70 2.34 2.20; C6 1.64 -0.97 2.51; H7 1.62 -1.94 1.95; H8 2.69 -0.75 2.76; H9 1.09 -1.19 3.44; Mo(s) 1.57 1.41 -0.18; Mo(s) -1.32 -1.43 -0.24; Mo(s) -1.33 1.36 -0.25; Mo(s) 1.51 -1.48 -0.26"}, "run_times": ["a search for a fragment's poses with the learned potential PET-MAD (117 atoms): 705 s on 16 vCPUs (AMD EPYC).", "relaxations with a learned potential, and not DFT (117 atoms): 21 s on one shared H100.", "rev-vdW-DF2 relaxation of a slab, 4 runs (108 to 117 atoms): 56 to 251 s each on 16 vCPUs (AMD EPYC, Intel Xeon).", "rev-vdW-DF2 single point on a slab, with a search for lower electronic states, 3 runs (108 to 117 atoms): 31 to 1,487 s each on 16 vCPUs (AMD EPYC, Intel Xeon).", "r²SCAN+rVV10 single point on a slab, with a search for lower electronic states, 2 runs (108 to 117 atoms): 227 to 242 s each on 16 vCPUs (AMD EPYC).", "optB88-vdW single point on a slab, with a search for lower electronic states, 2 runs (108 to 117 atoms): 66 to 95 s each on 16 vCPUs (AMD EPYC, Intel Xeon).", "RPBE single point on a slab, with a search for lower electronic states, 2 runs (108 to 117 atoms): 70 to 122 s each on 16 vCPUs (AMD EPYC, Intel Xeon).", "rev-vdW-DF2 force constants of an adsorbate by finite differences in the DFT code, 2 runs (117 atoms): 557 to 702 s each on 16 vCPUs (AMD EPYC)."]}